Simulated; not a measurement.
{"formula": "Zn2TiO4", "space_group": "P4_322", "property": "doping limits", "method": {"name": "r²SCAN supercells of the charged native defects, at one k-point, corrected for their size, and set against HSE06's band edges", "program": "VASP 6.6.1, with our DFT code for the band edges and the permittivity, and pydefect 0.10.1 for the correction", "known_error": "Where two crystals' limits differed by 0.75 eV or more, the one with the lower value had reached the higher measured carrier density in 26 of 26 p-type pairs, mostly against three oxides, and 36 of 47 n-type ones, and in wide gaps the limits can be too hopeful by 0.7 eV or more."}, "notes": ["The limits are from vacancies of Zn, Ti and O; interstitial Zn, Ti and O; the antisites O on Zn, O on Ti, Zn on O, Ti on O, Ti on Zn and Zn on Ti. Net charges are in brackets, with any spin. With its electrons paired, each is taken at its usual charges, or, if it has none, at growing charges of both signs, up to one that is too great for it, and beyond 4 only as far as its ions' full charges lead. Unpaired electrons are tried where one of those states has a level for them. A listed state needn't be the defect's stable one anywhere in the gap, and at a high charge may include carriers that the host traps beside it. The supercell has 112 atoms, and its images lie 11.9 Å apart. There, at one mean-value k-point, away from Γ, VASP relaxed 86 defect structures with PBEsol, and then, with r²SCAN, each defect's best at each charge that it held. A relaxation stops, often at its first step in the second functional, once it is predicted to gain under 4 meV more in the first or 8 meV in the second, and that gain is counted. One that runs out of steps may have up to 50 meV left. The size correction (after Kumagai and Oba) uses a static permittivity of 20 to 27 by axis.", "A limit is the Fermi level at which the first of these native defects costs nothing, and says nothing of whether a dopant dissolves or is shallow.", "The remaining notes are on the crystal's structure and ground state.", "The gap in r²SCAN is typically 20 to 30% too narrow, by our tests."], "caution": "Some of these results are doubtful; see the notes after them.", "values": {"host_band_gap_eV": 4.16, "p_type_limit_above_valence_band_eV": 1.95, "n_type_limit_below_conduction_band_eV": 0.46, "growth_for_these_limits": "the best for each doping"}, "structure": {"cell": {"a": 5.999, "c": 8.38}, "sites": [["Zn", "4a", 0, 0.2432, 0], ["Zn", "4c", 0.2534, 0.2534, 0.625], ["Ti", "4b", 0.5, 0.2376, 0], ["O", "8d", 0.0244, 0.2646, 0.2503], ["O", "8d", 0.265, 0.4844, 0.0168]], "relaxed_in": "r²SCAN", "starting_structure": "a measured one from the Crystallography Open Database"}, "ground_state": {"method": "r²SCAN", "program": "our DFT code", "energy_above_hull_meV_per_atom": 13, "magnetic_order": "none"}, "notes_on_the_results": {"notes": ["Aligned by the mean electrostatic potential, HSE06's valence-band top lies 0.85 eV below r²SCAN's, and its conduction-band bottom 0.54 eV above r²SCAN's, whose gap is 2.76 eV with the supercell's settings. HSE06 can make a gap this wide too narrow, and both limits too hopeful. In our tests the limits were up to 0.7 eV too hopeful in main-group oxides and nitrides, and the gaps fell shortest in salts, while those of titanates and a tantalate were about right. The chemical potentials are bounded by the crystal's competing phases, calculated in our DFT code with r²SCAN at 0 K, and by O₂ at 1000 K and 1 bar, with free energies from CODATA and the NIST-JANAF tables. Any lower form of its own formula is ignored. These energies put the crystal 13 meV per atom above its competing phases of other formulas, which is within the functional's error, so it is taken as level with them, which narrows the chemical potentials' range or fixes them.", "p-type limit: 1.95 eV, counted from the valence-band top into the gap. With the Fermi level there, Ti on Zn (2+) costs nothing. This is with chemical potentials, counted from the elements at 0 K, of −2.17 eV for Zn, −7.85 eV for Ti and −1.10 eV for O, in equilibrium with O₂ gas at 1000 K and 1 bar, solid ZnO from the Materials Project and solid Zn₂Ti₃O₈ from the Materials Project.", "In that growth, with the Fermi level at the valence-band top, the formation energies, in the order in which the donors would pin it, are −3.90 eV for Ti on Zn (2+), −4.34 eV for interstitial Ti (4+), −2.01 eV for the O vacancy (2+), −5.59 eV for Ti on O (6+), −3.31 eV for Zn on O (4+), −1.36 eV for interstitial Zn (2+), −2.46 eV for Ti on O (5+, spin 1/2), −0.80 eV for Zn on O (3+, spin 1/2), −0.61 eV for Ti on O (4+), 1.13 eV for Zn on O (2+), 2.06 eV for Ti on O (3+, spin 1/2), 3.10 eV for O on Zn (2+), 6.64 eV for Ti on O (2+), 3.62 eV for O on Zn (+, spin 1/2), 8.24 eV for O on Ti (2+, spin 1) and 8.05 eV for O on Ti (+, spin 3/2). Where a defect costs more at a greater charge, by these energies it never takes that charge with the Fermi level in the gap. Ti on Zn (2+) has 6 O at 1.94 to 2.02 Å, where Zn had 6 O at 2.06 to 2.15 Å.", "n-type limit: 0.46 eV, counted from the conduction-band bottom into the gap. With the Fermi level there, the Zn vacancy (2−) costs nothing. This is with chemical potentials, counted from the elements at 0 K, of 0.00 eV for Zn, −3.50 eV for Ti and −3.27 eV for O, in equilibrium with elemental Zn, solid ZnO from the Materials Project and solid Zn₂Ti₃O₈ from the Materials Project.", "In that growth, with the Fermi level at the conduction-band bottom, the formation energies, in the order in which the acceptors would pin it, are −0.92 eV for the Zn vacancy (2−), −0.70 eV for Zn on Ti (2−), 0.68 eV for the Ti vacancy (4−), 1.75 eV for O on Zn (4−), 3.58 eV for O on Ti (6−), 2.67 eV for the Ti vacancy (3−, spin 1/2), 4.56 eV for O on Ti (5−, spin 1/2), 3.08 eV for O on Zn (3−, spin 1/2), 2.33 eV for interstitial O (2−), 5.29 eV for O on Ti (4−), 3.83 eV for O on Zn (2−), 2.00 eV for Zn on Ti (−, spin 1/2), 6.96 eV for O on Ti (3−, spin 1/2), 3.53 eV for interstitial O (−, spin 1/2), 8.52 eV for O on Ti (2−), 6.39 eV for O on Zn (−, spin 1/2) and 10.75 eV for O on Ti (−, spin 1/2). Around the Zn vacancy (2−), its 6 nearest O (at first 2.06 to 2.15 Å away) move about 0.1 Å outwards.", "O on Zn (4+), O on Zn (3+), O on Ti (4+) and O on Ti (3+) are left out, since each doesn't hold that charge here, and takes electrons from the valence band or from distant atoms. Zn on O (2−), Zn on O (−), Ti on O (2−) and Ti on O (−) are left out, since each doesn't hold that charge here, and gives electrons to the conduction band or to distant atoms. Whether a defect holds a charge was tested only in PBEsol or r²SCAN, so a state that is left out might be held with the Fermi level between r²SCAN's band edge and HSE06's. The n-type limit lies beyond r²SCAN's own band edge, so such a state could pin the Fermi level sooner. A hole or an electron in a wide orbital that is made of a band's own states is taken to move with that band's edge from r²SCAN to HSE06. The formation energies above include that change, which is 2.56 eV for O on Ti (2+, spin 1), 1.71 eV for O on Ti (+, spin 3/2) and 1.09 eV for Ti on O (2+)."]}, "run_times": {"this_property": ["Our DFT code, r²SCAN single point (28 atoms, 36 k-points): 11 s on 4 vCPUs (AMD EPYC 9R45).", "Our DFT code, HSE06 single point with band energies (28 atoms, 32 k-points, bands at 3 k-points): 2.1 min on 16 vCPUs (AMD EPYC).", "Our DFT code, r²SCAN single point with band energies (28 atoms, 64 k-points, bands at 4 k-points): 30 s on 4 vCPUs (AMD EPYC).", "Our DFT code, r²SCAN DFPT Γ-point phonons, permittivity and Born charges with their ground state (28 atoms, 64 k-points, further k-points of its own for the field's response): 11 min on 4 vCPUs (Intel Xeon Platinum 8259CL).", "pydefect, finite-size charge corrections, 121 runs: 2 to 3 s each on 4 vCPUs, summing to 4.7 min.", "Its runs, timed or not, include those on the perfect crystal, and any on an element, but not those behind its hull of competing phases."]}}